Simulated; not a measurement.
{"film": "amorphous InGaZnO₄", "defect": "one N in place of an O", "series": "N atoms in place of O in amorphous InGaZnO₄, from site to site", "method": "Plane-wave PAW DFT in our DFT code, at the one k-point (¼, ¼, ¼) and at the film's own fixed lattice. r²SCAN found the structures, with the middle of a smooth cutoff at 330 eV in the searches and then at 540 eV. HSE06, DD-PBE0 and HISS are single points at those structures, at 510 eV. DD-PBE0 has 1/ε∞ = 0.276 of exact exchange, by the film's calculated ε∞, and HISS is a double range-separated hybrid. An even number of electrons was relaxed without spin, and then tested for a lower magnetic state in r²SCAN, but not in the hybrids. \"HSE06, relaxed\" is no single point, but has each structure converged again in HSE06. At each charge DFT relaxed starting structures about the site. Where a first round of those gave a form of the wanted sort, with an even number of electrons, a learned potential proposed more. The lowest form of that sort was taken, which needn't be the lowest in the cell. Where hops were searched, it then settled, step by step, into any lower minimum that it reaches with its charge kept, either over less than 0.2 eV or, if that minimum is no hop away, by a way no higher than its lowest hop. The film wasn't annealed about it. At −1 it's the ion N³⁻ at the chosen O's site, or within 2.5 Å of it. At 0 that N has one hole, and at +1 it's bonded to a neighbouring O, wherever the two then lie. A lone N with two holes, or one that is bonded to several O, wasn't searched. A single hole counts as trapped if two atoms have at least 0.45 of its spin in r²SCAN, by Hirshfeld's moments. r²SCAN tends to spread a hole, and to distort the film too little about it. It may find none where a hybrid would, and the hybrids' single points may bind one too weakly. That, or a missed form, would make the correlation energy U too low. A formation energy has the Fermi level at the same method's conduction edge, counts N from ½N₂ and O from ½O₂ at rest, and has Kumagai and Oba's correction for a charge's images. A level (q/q′) is the Fermi level at which those charges' lowest forms tie. Unless they say otherwise, levels are counted from the same method's conduction edge in the perfect cell, with its atoms at rest, so a positive one is in the band. The valence edge is that cell's highest filled level, and a level under it means that the holes would rather be in the band. Two charges' forms may lie at different places, and what is calculated from both then includes the energy of that move. The edges are from a 2×2×2 mesh through Γ. Electrons that spread over more than a quarter of the atoms are the band's, and give no value. Atoms' charges and spins, lengths and harmonic wavenumbers are r²SCAN's, the last with all but the defect's own atoms held. A free energy adds the ideal gases, those atoms' modes and an O₂'s spin states, less the chosen O's three modes for each O of the film that those atoms include or replace, and no other change in the film's vibrations or edges. To see whether the glass itself had relaxed, each of r²SCAN's forms was undone and relaxed, which can miss a gain. A form one hop away wasn't, and may include one. It's the end of a hop that was recorded, and others may end lower. In, Ga and Zn count as bonded to O, F or N within 2.65, 2.35 and 2.5 Å, and to Cl within 0.35 more. Two anions are bonded within 2.1 Å, or 2.3 with Cl. A metal's count of O leaves out an added O₂. Its bond to O is broken or made if it passes that length by 0.15 Å on both sides. Coordinates are in Å from the middle of the defect's anions, or from the O that has most of a lone hole, as are a form's distances to the chosen site and to other forms. The film's change leaves out any atom that is added or taken out, with its bonds.", "film's_making": "The film is modelled by 8 cubic, periodic and stoichiometric cells of 168 atoms, with no surface and no hydrogen of their own. A learned potential cooled each from a melt, at 10 K/ps from 1,900 to 700 K, at no pressure. r²SCAN relaxed the cells to zero pressure, though a cube keeps a shear stress of about 1 GPa, and aged them: it put a vacancy (neutral, and +2) or a proton at each O, or a hydride beside each metal atom, relaxed, undid that and relaxed again, and kept any form that was over 0.04 eV lower with no O–O or metal–metal bond. A wider search can still find lower ones. A sputtered or ALD film isn't made so, and its structure may differ.", "known_errors": "At 30 sites of ten such defects in three compositions, r²SCAN's search was repeated with up to twice the starts and other random shakes. Of their 55 forms, 51 kept their energy within 0.05 eV. The other four differed by 0.3 to 0.5 eV (20 to 35% of r²SCAN's mean gap), two each way, so a search can miss a lower form. In cells four times as large, relaxed again in r²SCAN at the lower cutoff and with no new search, 55 formation energies moved by 0.13 eV, and 39 levels by 0.12 (root mean squares; both about 9% of that gap). Those of charged added O, of two holes and of two trapped electrons moved by up to 0.5. At the same structures, 16 r²SCAN levels differed in VASP by 0.04 eV, and 47 formation energies by 0.08 (root mean squares; 3 and 6% of that gap). From each method's conduction edge, 27 two-electron levels of added O, and of N, F or Cl in an O's place, lay on average 0.60 eV higher in r²SCAN than in the RPA with G₀W₀'s edge, and 0.42 higher in HSE06 (20 and 14% of G₀W₀'s gap). DD-PBE0's and HISS's differed from the RPA's by 2 and 4% of it (root mean squares).", "lab_check": "No energy or level of this defect in an amorphous film was compared with a measurement, so those and their trends with composition are unchecked. In crystals, the enthalpies of making Zn₃N₂, GaN and InN from their metals' oxides and N₂, with O₂ given off, were compared with measured ones, at 298 K and with r²SCAN's harmonic modes. HSE06's were 8% too low (0.39 eV for each N; a root mean square), which misses our bar of 0.2 eV, DD-PBE0's 8%, r²SCAN's 6% and HISS's 3%. HSE06's changes between metals were off by 22% of the measured changes, within our bar of 50%. In crystalline ZnO, the (0/−1) level's depth under the conduction edge was compared with a measured optical threshold. HSE06's was 45% too shallow (0.95 eV), which misses our bar of 0.3 eV, r²SCAN's 72%, DD-PBE0's 30% and HISS's 27%, though a threshold can overstate a level's depth. There HSE06 puts most of the neutral form's hole on N, as is observed. The level's change between oxides is unchecked. HSE06's gap of amorphous InGaZnO₄ is 21% under measured ones, and DD-PBE0's and HISS's are 8 to 9% over.", "cell": {"atoms": "In24 Ga24 Zn24 O96", "side_Å": 12.93, "film's_density_g/cm³": 5.84}, "site": "cell 2, site 83 (InGaZn2), an O that was chosen at random, apart from its cell's others", "that_O_in_the_perfect_film": {"its_metals_(and_how_many_O_each_has)": "Ga at 1.86 Å (4 O), In at 2.17 Å (6 O), Zn at 2.18 Å (5 O), Zn at 2.19 Å (4 O)", "Bader_charge_e": -1.3, "electron's_potential_energy_over_the_mean_at_O_eV": -0.04, "atoms_within_3.5_Å_of_it_xyz": "O 0.00 0.00 0.00; Ga -0.25 1.05 1.52; In 0.98 -1.88 0.48; Zn -1.41 1.30 -1.03; Zn 1.53 0.45 -1.50; O -1.08 2.48 0.68; O 2.71 -0.92 -0.40; O 1.78 2.18 -0.85; O -0.57 -2.15 1.95; O -2.67 -0.08 -1.38; O 1.38 1.41 2.32; O -0.41 1.35 -2.90; O -0.05 -3.08 -1.08; O 2.14 -1.34 2.28; O -1.15 0.88 3.12"}, "cell's_gap_eV": {"r²SCAN": 1.43, "HSE06": 2.58, "DD-PBE0": 3.53, "HISS": 3.49, "HSE06, relaxed": 2.64}, "calculated_static_permittivity_in_the_correction": 13.1, "charges": [{"charge": "+1", "starting_structures": "33, of which 1 shared their charge with a band, or had no bond to hold it", "it_is": "N bonded to an O", "bonds": ["O–N at 1.532 Å"], "its_anions": [{"atom": "O", "its_metals_(and_how_many_O_each_has)": "Zn at 1.98 Å (4 O), In at 2.17 Å (6 O)", "Bader_charge_e": -0.9}, {"atom": "N", "its_metals_(and_how_many_O_each_has)": "Ga at 1.93 Å (3 O), Zn at 2.03 Å (4 O), In at 2.25 Å (5 O)", "Bader_charge_e": -0.87}], "from_the_chosen_site_Å": 1.17, "film's_change": {"furthest_move": "Zn by 1.16 Å", "move_over_0.5_Å": "1 Zn, 2 O and 1 In", "bonds_broken": "1 In–O and 2 Zn–O", "bonds_made": "1 In–O and 1 Zn–O"}, "atoms_within_3.5_Å_xyz": "O 0.54 0.49 -0.24; N -0.54 -0.49 0.24; Ga -1.05 0.37 1.89; Zn -2.06 0.39 -0.78; Zn 0.92 0.29 -2.17; In 0.27 -2.55 0.64; In 1.96 1.39 1.13; O 0.62 0.64 2.70; O -1.90 1.83 1.14; O 2.11 -2.02 -0.20; O -1.02 0.53 -2.75; In -0.92 3.28 -0.13; O 0.62 3.16 1.33", "its_own_atoms'_wavenumbers_cm⁻¹": [745, 621, 544, 480, 311, 238], "highest_filled_Kohn–Sham_level,_where_it's_over_the_valence_edge_and_lies_at_the_defect,_from_the_conduction_edge_eV": {"HSE06": -2.36, "DD-PBE0": -3.3, "HISS": -3.23, "HSE06, relaxed": -2.33}, "formation_energy_eV": {"r²SCAN": 4.7, "HSE06": 4.85, "DD-PBE0": 5.29, "HISS": 5.42, "HSE06, relaxed": 4.89}, "of_which_the_images'_correction_in_r²SCAN_eV": 0.1, "to_add_for_a_free_energy_eV": {"against": "1 bar of N₂ and 0.2 bar of O₂", "100 °C": -0.05}}, {"charge": "0", "starting_structures": "7, of which 1 shared their charge with a band, or had no bond to hold it", "its_anions": [{"atom": "N", "its_metals_(and_how_many_O_each_has)": "Ga at 1.90 Å (3 O), Zn at 1.99 Å (4 O), In at 2.18 Å (5 O)", "Bader_charge_e": -1.12, "spin": 0.81}], "atoms_with_at_least_0.1_of_the_hole's_spin": [{"atom": "N", "its_metals_(and_how_many_O_each_has)": "Ga at 1.90 Å (3 O), Zn at 1.99 Å (4 O), In at 2.18 Å (5 O)", "Bader_charge_e": -1.12, "spin": 0.81, "is_the_defect's_own_atom": true}], "from_the_chosen_site_Å": 0.17, "film's_change": {"furthest_move": "Zn by 0.85 Å", "move_over_0.5_Å": "1 Zn", "bonds_broken": "1 Zn–O", "bonds_made": "1 Zn–O"}, "atoms_within_3.5_Å_xyz": "N 0.00 0.00 0.00; Ga -0.19 1.10 1.54; Zn -1.17 1.15 -1.14; In 1.15 -1.82 0.32; O -0.94 2.61 0.78; O -2.51 -0.17 -1.50; O -0.39 -2.26 1.83; O 1.82 2.15 -0.94; Zn 1.76 0.85 -2.31; O 1.49 1.42 2.27; O 2.91 -0.98 -0.54; O -0.15 1.25 -3.08; O 0.08 -3.13 -1.19; O -1.05 0.89 3.15; O 2.36 -1.34 2.14", "formation_energy_eV": {"r²SCAN": 4.39, "HSE06": 4.45, "DD-PBE0": 4.45, "HISS": 4.49, "HSE06, relaxed": 4.45}}, {"charge": "−1", "starting_structures": "25", "it_is": "a nitride ion", "its_anions": [{"atom": "N", "its_metals_(and_how_many_O_each_has)": "Ga at 1.88 Å (3 O), Zn at 2.02 Å (4 O), Zn at 2.03 Å (3 O), In at 2.13 Å (5 O)", "Bader_charge_e": -1.57}], "from_the_chosen_site_Å": 0.07, "film's_change": {"furthest_move": "Zn by 0.19 Å"}, "atoms_within_3.5_Å_xyz": "N 0.00 0.00 0.00; Ga -0.21 1.06 1.53; Zn -1.32 1.15 -1.00; Zn 1.51 0.41 -1.30; In 0.96 -1.82 0.55; O -1.02 2.59 0.82; O 2.81 -0.96 -0.32; O 1.90 2.19 -0.82; O -2.76 -0.10 -1.30; O -0.55 -2.22 2.05; O 1.40 1.48 2.42; O -0.47 1.38 -2.90; O -0.03 -3.13 -1.02; O 2.13 -1.33 2.39; In -2.09 -2.14 -1.76; O -1.12 0.92 3.17", "its_own_atoms'_wavenumbers_cm⁻¹": [652, 567, 406], "highest_filled_Kohn–Sham_level,_where_it's_over_the_valence_edge_and_lies_at_the_defect,_from_the_conduction_edge_eV": {"r²SCAN": -0.52, "HSE06": -1.43, "DD-PBE0": -2.35, "HISS": -2.2, "HSE06, relaxed": -1.5}, "formation_energy_eV": {"r²SCAN": 4.01, "HSE06": 3.77, "DD-PBE0": 3.39, "HISS": 3.56, "HSE06, relaxed": 3.73}, "of_which_the_images'_correction_in_r²SCAN_eV": 0.12, "to_add_for_a_free_energy_eV": {"against": "1 bar of N₂ and 0.2 bar of O₂", "100 °C": -0.05}}], "between_the_charges'_forms_in_r²SCAN_Å": {"+1 and 0": 1.3, "+1 and −1": 1.2, "0 and −1": 0.2}, "levels_from_the_conduction_edge_eV": {"(+1/−1)": {"r²SCAN": -0.34, "HSE06": -0.54, "DD-PBE0": -0.95, "HISS": -0.93, "HSE06, relaxed": -0.58}, "(+1/0)": {"r²SCAN": -0.31, "HSE06": -0.4, "DD-PBE0": -0.84, "HISS": -0.93, "HSE06, relaxed": -0.44}, "(0/−1)": {"r²SCAN": -0.37, "HSE06": -0.68, "DD-PBE0": -1.05, "HISS": -0.92, "HSE06, relaxed": -0.72}}, "those_levels_over_the_valence_edge_eV": {"(+1/−1)": {"r²SCAN": 1.09, "HSE06": 2.04, "DD-PBE0": 2.58, "HISS": 2.57, "HSE06, relaxed": 2.06}, "(+1/0)": {"r²SCAN": 1.12, "HSE06": 2.18, "DD-PBE0": 2.69, "HISS": 2.56, "HSE06, relaxed": 2.2}, "(0/−1)": {"r²SCAN": 1.06, "HSE06": 1.9, "DD-PBE0": 2.47, "HISS": 2.57, "HSE06, relaxed": 1.92}}, "correlation_energy_U,_the_second_electron's_level_less_the_first's_eV": {"r²SCAN": -0.06, "HSE06": -0.28, "DD-PBE0": -0.21, "HISS": 0.0, "HSE06, relaxed": -0.27}, "stablest_of_these_charges_at_the_conduction_edge,_before_any_hop": {"r²SCAN": "−1", "HSE06": "−1", "DD-PBE0": "−1", "HISS": "−1", "HSE06, relaxed": "−1"}, "those_methods_agree_on_it": true, "formation_energy_of_this_site's_bare_vacancy,_before_any_settling_elsewhere,_by_charge_eV": {"+2": {"r²SCAN": 3.16, "HSE06": 3.56, "DD-PBE0": 4.44, "HISS": 4.77, "HSE06, relaxed": 3.6}, "0": {"r²SCAN": 3.59, "HSE06": 3.51, "DD-PBE0": 3.58, "HISS": 3.99, "HSE06, relaxed": 3.51}}, "energy_of_filling_it_from_½N₂,_with_electrons_at_the_conduction_edge_eV": {"from charge 0 to −1": {"r²SCAN": 0.42, "HSE06": 0.27, "DD-PBE0": -0.18, "HISS": -0.43, "HSE06, relaxed": 0.22}, "from charge +2 to −1": {"r²SCAN": 0.85, "HSE06": 0.21, "DD-PBE0": -1.05, "HISS": -1.2, "HSE06, relaxed": 0.13}}, "note_on_the_runs": "A run of rough relaxations has up to four, with the time of all and the steps of the longest.", "run_times": ["rough r²SCAN relaxations of a search, in our DFT code, 33 runs (168 atoms): 65 to 2,207 s each on 4 vCPUs (AMD EPYC, Intel Xeon).", "relaxations with a learned potential, and not DFT, 2 runs (168 atoms): 7 s each on one shared H100.", "r²SCAN relaxation and single point, in our DFT code, 6 runs (168 atoms): 148 to 822 s each on 8 vCPUs (AMD EPYC, Intel Xeon).", "single points in HSE06, DD-PBE0, HISS, with the search for lower states, in our DFT code, 4 runs (168 atoms): 45 to 88 s each on one H100.", "HSE06 relaxation and single point, in our DFT code, 3 runs (168 atoms): 25 to 67 s each on one H100.", "r²SCAN force constants by finite differences, in our DFT code, 3 runs (168 atoms): 203 to 1,062 s each on 8 vCPUs (AMD EPYC, Intel Xeon).", "the molecule N₂ in each method, with its modes, in our DFT code (2 atoms): 578 s on 8 vCPUs (Intel Xeon).", "the molecule O₂ in each method, in our DFT code (2 atoms): 231 s on 8 vCPUs (AMD EPYC).", "HSE06 relaxation and single point, in our DFT code (168 atoms): 28 s on one H200.", "single points in r²SCAN, HSE06, DD-PBE0, HISS, with the search for lower states, in our DFT code (168 atoms): 114 s on one H200.", "single points in HSE06, with the search for lower states, in our DFT code (168 atoms): 34 s on one H200."]}